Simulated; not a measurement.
{"formula": "Ti7Co3", "space_group": "P6_3mc", "property": "optical response and colour of a metal", "method": {"name": "r²SCAN", "program": "dft", "known_error": "In our tests on 21 metals, its reflectance near 633 nm missed the measured one by 4 percentage points in the median, but by 19 to 28 in copper, TiN and AuAl₂, and in an earlier test by 38 in VN."}, "notes": ["The spectrum is that of independent particles, without local fields or spin–orbit coupling. The free electrons' damping isn't calculated, but taken as 0.1 eV. The transitions between bands are smeared by 0.1 eV, and their lifetimes, which would smooth peaks and dips, are left out.", "A reflectance is a flat surface's at normal incidence, and the colour is that of its mirror reflection in daylight. They and ε are means over polarisations. The film is free-standing and has that mean ε, and the sunlight is AM1.5G. The sphere is far smaller than the wavelength, and a value for a range is a mean over photon energy. The dip is the lowest clear local minimum from 390 to 750 nm, and its place is only rough.", "The lowest plasmon is taken as the first energy at which ε₁ rises through zero with an ε₂ under 2, or under 5 if that zero is sharp. The strongest peak of energy loss can lie far higher. Over 8 eV ε₁ often grazes zero, so the plasmon can be many eV wide, and another zero could have counted. Its energy hasn't been tested against measurement.", "The remaining notes are on the crystal's structure and ground state.", "r²SCAN puts the magnetic metals Cr, Fe and Co too low in energy beside many of their compounds, so one that has been made can seem unstable, most of all where that element is among its competing phases."], "structure": {"cell": {"a": 8.195, "c": 5.221}, "sites": [["Ti", "2b", "1/3", "2/3", 0], ["Ti", "6c", 0.1317, 0.8683, 0.1906], ["Ti", "6c", 0.4637, 0.5363, 0.4835], ["Co", "6c", 0.1911, 0.8089, 0.7395]], "relaxed_in": "r²SCAN", "starting_structure": "a calculated one from the Alexandria database"}, "values": {"unscreened_plasma_energy_of_free_electrons_eV": 1.67, "least_unscreened_plasma_energy_over_polarisations_eV": 1.56, "polarisation_of_plasmon_and_onset": "none, as they are those of the mean ε", "lowest_plasmon_eV": 17.16, "interband_onset_eV": null, "reflectance_percent": {"450 nm": 56, "550 nm": 56, "633 nm": 60, "650 nm": 60}, "permittivity_at_633_nm": {"ε1": -0.72, "ε2": 28}, "dip_in_reflectance": {"wavelength_nm": 520, "reflectance_percent": 55}, "interband_ε2": {"0.5 eV": 101, "0.75 eV": 74, "1 eV": 43, "1.25 eV": 40, "1.5 eV": 36, "2 eV": 28, "3 eV": 22, "5 eV": 8.1}, "plasmonic_quality_−ε1/ε2_at_633_nm": 0.03, "colour_CIELAB": {"L*": 80, "a*": 3, "b*": 1, "C*": 3}, "sunlight_absorbed_by_an_opaque_piece_percent": 38, "daylight_through_a_10_nm_film_percent": 18, "width_of_hyperbolic_range_eV": 0.0, "absorption_of_a_small_sphere_in_water_um2_per_um3": {"400 to 700 nm": 11, "700 to 1350 nm": 3.8}, "mean_interband_ε2_from_800_to_2500_nm": 55}, "ground_state": {"method": "r²SCAN", "program": "dft", "energy_above_hull_meV_per_atom": 115, "magnetic_order": "none"}, "notes_on_the_results": {"notes": ["The free electrons' plasma energy is 1.67 eV (1.7 across c and 1.6 along c). The mean ε₁ first rises through zero at 1.04 eV, but with an ε₂ of 41 that is too damped to count as a plasmon. The lowest zero that is sharp, or has little loss, is the plasmon at 17.16 eV.", "The mean ε₂ of the transitions between bands is already over 1 at 0.3 eV, the lowest energy that is looked at, so no onset is given. A clear window, in which it stays under 1 just above the plasmon, is looked for only where the plasmon lies under 5 eV.", "At 633 nm, by axis, ε is −3.9 + 28i across c and 5.6 + 28i along c. Depending on the polarisation, it reflects 62% across c and 56% along c, a contrast of 5 points by the unrounded values.", "The absorption of a small sphere of it in water has no strong, clear peak between 0.5 and 5 eV, but rises to 62 μm² per μm³ by 5 eV. The sphere's plasmon needs ε₁ near −3.5 and a small ε₂.", "From 1.49 eV to 2.34 eV, ε₁ is negative for one polarisation and positive for another, and that is the widest of several such stretches. But to count as hyperbolic it has to be larger in size than ε₂ in both, and no such range is 0.05 eV wide. Within that stretch it comes nearest at 1.80 eV, where ε is −5.7 + 31i across c and 5.8 + 28i along c."]}, "run_times": {"this_property": ["r²SCAN single point with independent-particle optics (20 atoms, 243 k-points, 328 bands, k·p interpolation between the k-points): 5.7 min on 4 vCPUs (Intel Xeon)."]}}